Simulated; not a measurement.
{"formula": "Ta4VFe3", "space_group": "Pmmm", "property": "Bader charges", "method": {"name": "r²SCAN, with Bader's analysis of the density", "program": "our DFT code", "known_error": "In our tests on over 100 crystals, our DFT code's and VASP's mean charges of an element differed by 0.01 e in the median, and by about 0.3 e at most, in perchlorates, where our DFT code's match a calculation with all the electrons."}, "notes": ["Sites are numbered by element in the order of the structure's list, and are given only where an element's atoms differ by 0.05 e or more.", "A Bader charge is not an oxidation state: in a salt it's usually smaller, and in an alloy it also counts how the atoms share the space.", "Our own script averages the atoms' charges, and gives any maximum of the density on a bond between two like atoms of a non-metal or metalloid to those atoms.", "Electrons between the atoms, as in an electride, count as an atom's unless the density has a maximum there.", "The values leave out spin–orbit coupling.", "The remaining notes are on the crystal's structure and ground state.", "r²SCAN puts the magnetic metals Cr, Fe and Co too low in energy beside many of their compounds, so one that has been made can seem unstable, most of all where that element is among its competing phases.", "r²SCAN can give a metal moments that are too large, or that the real one lacks, and can choose the wrong order."], "caution": "The crystal's structure or ground state is in some doubt; see the notes after the results.", "values": {"mean_charges_e": {"Ta": 0.55, "V": 0.29, "Fe": -0.83}, "charges_of_unlike_sites_e": {"Ta1": 0.32, "Ta2": 0.81, "Ta3": 0.54, "Fe1": -0.77, "Fe2": -0.87}, "mean_basin_volumes_Å3": {"Ta": 15.6, "V": 11.7, "Fe": 14.2}}, "structure": {"cell": {"a": 3.07, "b": 4.338, "c": 8.766}, "sites": [["Ta", "1a", 0, 0, 0], ["Ta", "1c", 0, 0, 0.5], ["Ta", "2r", 0, 0.5, 0.254], ["V", "1f", 0.5, 0.5, 0], ["Fe", "1h", 0.5, 0.5, 0.5], ["Fe", "2s", 0.5, 0, 0.2545]], "relaxed_in": "r²SCAN", "starting_structure": "a calculated one from the Alexandria database"}, "ground_state": {"method": "r²SCAN", "program": "our DFT code", "energy_above_hull_meV_per_atom": 79, "magnetic_order": "antiferromagnetic", "kind_of_order_is_decided_in_this_method": false}, "notes_on_the_results": {"notes": ["The remaining notes are on the crystal's structure and ground state.", "The magnetic order is undecided, since the lowest states are too close to rank with confidence.", "In its magnetic order, a distortion strains the crystal by up to 0.8% and shifts atoms by up to 0.04 Å, which is averaged out in the structure that is given."]}, "run_times": {"this_property": ["Our DFT code, r²SCAN single point with Bader charges (16 atoms, 352 k-points, spin-polarised): 73 s on 16 vCPUs (AMD EPYC)."]}}